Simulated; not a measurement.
{"formula": "CaIr2Ga2", "space_group": "I4/mmm", "property": "electric field gradients and quadrupole couplings", "method": {"name": "r²SCAN", "program": "dft", "known_error": "These runs use's own PAW data, which differ from the ground state's."}, "notes": ["The gradients are for atoms at rest. Vzz is the tensor's principal value of largest size. A coupling is the size of eQVzz/h, for the isotope's tabulated quadrupole moment Q (Stone, IAEA, INDC(NDS)-0833, 2021).", "Spin–orbit coupling is left out, which can move the gradients at and beside Ir. In our tests it moved some heavy elements' by next to nothing, and Bi's in Bi₂Se₃ by over half."], "caution": "Some of these results are doubtful; see the notes after them.", "structure": {"cell": {"a": 4.266, "c": 9.958}, "sites": [["Ca", "2a", 0, 0, 0], ["Ir", "4d", 0, 0.5, 0.25], ["Ga", "4e", 0, 0, 0.3719]], "relaxed_in": "r²SCAN", "starting_structure": "a calculated one from the Alexandria database"}, "values": {"sites": {"Ca": {"Vzz_1e21_V_per_m2": -3.44, "asymmetry": 0.0, "isotope": "43Ca", "quadrupole_coupling_size_MHz": 3.39, "highest_NQR_line_MHz": 0.727}, "Ir": {"Vzz_1e21_V_per_m2": 24.0, "asymmetry": 0.0, "Vzz_axis": "along c", "isotope": "191Ir", "quadrupole_coupling_size_MHz": 474, "highest_NQR_line_MHz": 237}, "Ga": {"Vzz_1e21_V_per_m2": 2.02, "asymmetry": 0.0, "isotope": "69Ga", "quadrupole_coupling_size_MHz": 8.35, "highest_NQR_line_MHz": 4.18}}}, "ground_state": {"method": "r²SCAN", "program": "dft", "energy_above_hull_meV_per_atom": 0, "magnetic_order": "none"}, "notes_on_the_results": {"notes": ["By Löwdin's projections in the DFT code, Ir's d orbitals hold 8.15 electrons, and dxy + dx²−y² − (dxz + dyz)/2 − dz² is −0.20, with z along the axis of Vzz. These counts move charge from anions to cations, so they compare only between sites with like neighbours, and to about 0.03 electron. A positive imbalance makes Vzz more positive, but uneven p orbitals, which aren't counted, often outweigh it.", "The gradient at Ir is less sure than the known error says.", "At Ca and Ga, a coarser mesh of k-points may change the gradient by up to a quarter, or by 0.04 × 10²¹ V/m² where it is small."]}, "run_times": {"this_property": ["r²SCAN single point with electric field gradients (5 atoms, 4,500 k-points): 60 s on 4 vCPUs (Intel Xeon).", "r²SCAN single point with electric field gradients on a coarser k-mesh as a check (5 atoms, 2,025 k-points): 19 s on 4 vCPUs (Intel Xeon).", "r²SCAN single point (5 atoms, 972 k-points): 12 s on 4 vCPUs (Intel Xeon).", "Together these used 6.1 vCPU-minutes."]}}